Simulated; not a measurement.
{"formula": "Ca2NiFeO6", "space_group": "C2/m", "property": "band gap", "method": {"name": "HSE06, without phonons or spin–orbit coupling", "program": "dft", "known_error": "In our tests HSE06 and r²SCAN disagreed on which magnets are half-metals, as on Co₂MnSi and Co₂FeSi, and we have no test of one spin's gap against measurement."}, "notes": ["HSE06 exaggerates a metal's splitting of the spins, and can make a half-metal of one that really has no such gap, or no moments.", "The calculation keeps the crystal's symmetry, so it could miss a gap that needs orbitals or charges to order, or atoms to pair.", "The remaining notes are on the crystal's structure and ground state.", "r²SCAN+U can choose the wrong magnetic order, or give one to a crystal that really has none."], "caution": "The crystal's structure or ground state is in some doubt; see the notes after the results.", "structure": {"cell": {"a": 9.133, "b": 5.256, "c": 5.357, "beta": 125.86}, "sites": [["Ca", "4i", 0.2505, 0, 0.7433], ["Ni", "2a", 0, 0, 0], ["Fe", "2d", 0, 0.5, 0.5], ["O", "4i", 0.2516, 0, 0.1758], ["O", "8j", 0.0415, 0.251, 0.2939]], "relaxed_in": "r²SCAN+U (U = 2.4 eV on Ni and 2.5 eV on Fe)", "starting_structure": "a calculated one from the Alexandria database"}, "values": {"band_gap_eV": 0.0, "gap_of_one_spin_eV": 2.43, "sizes_of_the_largest_moments_within_atomic_spheres_μB": {"Fe": 3.23, "Ni": 0.93}}, "ground_state": {"method": "r²SCAN+U", "program": "dft", "energy_above_hull_meV_per_atom": 48, "band_gap_eV": 0.0, "magnetic_order": "ferromagnetic"}, "notes_on_the_results": {"notes": ["It is a half-metal in HSE06: the minority spin has a gap of 2.43 eV, with the Fermi level about 0.6 eV above the gap's lower edge.", "In r²SCAN+U it isn't a half-metal.", "The remaining notes are on the crystal's structure and ground state.", "The crystal comes out as a metal with its U, which suits insulators: a U favours moments, and an order of charges or orbitals that would open a gap can be missed."]}, "run_times": {"this_property": ["HSE06 single point with band energies, 2 runs (10 atoms, 5×5×5 k-mesh, bands at 12 k-points, spin-polarised): 38 to 39 s each on 16 vCPUs (AMD EPYC).", "PBEsol+U single point, 6 runs (10 atoms, 3×3×3 k-mesh, spin-polarised): 5 to 8 s each on 4 vCPUs (AMD EPYC), summing to 43 s.", "PBEsol+U search for the lowest filling of the orbitals (10 atoms, 3×3×3 k-mesh, spin-polarised, light settings): 44 s on 4 vCPUs (AMD EPYC).", "Together these used 26 vCPU-minutes."]}}